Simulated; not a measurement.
{"formula": "InTiIrO6", "space_group": "P4_2nm", "property": "altermagnetism and spin splitting", "method": {"name": "r²SCAN", "program": "dft", "known_error": "Its classing of a given order agreed with a second analysis for all 137 antiferromagnets in our tests, so it is as sure as the calculated order and structure."}, "notes": ["The values leave out spin–orbit coupling.", "The remaining notes are on the crystal's structure and ground state.", "The magnetic orders were compared without spin–orbit coupling, which is strong on Ir, and can change which is lowest.", "r²SCAN can choose the wrong magnetic order, or give one to a crystal that really has none."], "caution": "The crystal's structure or ground state is in some doubt; see the notes after the results.", "structure": {"cell": {"a": 4.655, "c": 9.427}, "sites": [["In", "2a", 0, 0, 0], ["Ti", "2a", 0, 0, 0.3341], ["Ir", "2a", 0, 0, 0.6665], ["O", "4c", 0.1803, 0.1803, 0.4983], ["O", "4c", 0.2032, 0.2032, 0.8211], ["O", "4c", 0.2091, 0.2091, 0.1783]], "relaxed_in": "r²SCAN", "starting_structure": "a calculated one from the Alexandria database"}, "values": {"is_altermagnet": false, "largest_spin_moment_within_a_sphere_μB": 0.77, "best_other_order_less_best_altermagnet_meV_per_magnetic_atom": -31}, "ground_state": {"method": "r²SCAN", "program": "dft", "energy_above_hull_meV_per_atom": 58, "magnetic_order": "antiferromagnetic"}, "notes_on_the_results": {"notes": ["In the calculated order, spins are opposed in all of the Ir–Ir pairs at 4.65 Å and in half at 5.75 Å. The real crystal's pattern can be another.", "It isn't an altermagnet, since a translation takes one spin's atoms to the other's, which makes the two spins' bands the same at every k-point. Of the orders that were searched, the best altermagnet lies 31 meV per Ir higher. That compares the best order of each sort on the structure and k-points of the search's rougher runs, and so leaves out what each gains by relaxing.", "The remaining notes are on the crystal's structure and ground state.", "The ground state's band edges weren't searched for again with spin–orbit coupling, so its gap with that may be too wide.", "Without a U, the gap in r²SCAN of a compound with moments on an open d shell can be several times too narrow.", "By the formula's charges, its Ir has four 5d electrons, and in an octahedron spin–orbit coupling usually leaves such an ion with no moment (J = 0). So the real crystal may well have no moments on Ir, and no order of them. In our tests K₂OsBr₆ and Ba₂YIrO₆ kept their moments even with the coupling, though both are really non-magnetic (Warzanowski et al., doi:10.1103/PhysRevB.108.125120, 2023; and Hammerath et al., arXiv:1707.06027, 2017)."]}}